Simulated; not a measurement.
{"formula": "La3RhIn5", "space_group": "P-62m", "property": "optical response and colour of a metal", "method": {"name": "r²SCAN", "program": "dft", "known_error": "In our tests on 21 metals, its reflectance near 633 nm missed the measured one by 4 percentage points in the median, but by 19 to 28 in copper, TiN and AuAl₂, and in an earlier test by 38 in VN."}, "notes": ["The spectrum is that of independent particles, without local fields or spin–orbit coupling. The free electrons' damping isn't calculated, but taken as 0.1 eV. The transitions between bands are smeared by 0.1 eV, and their lifetimes, which would smooth peaks and dips, are left out.", "A reflectance is a flat surface's at normal incidence, and the colour is that of its mirror reflection in daylight. They and ε are means over polarisations. The film is free-standing and has that mean ε, and the sunlight is AM1.5G. The sphere is far smaller than the wavelength, and a value for a range is a mean over photon energy.", "r²SCAN misplaces the f levels of La, so the transitions from or to them are unreliable.", "The lowest plasmon is taken as the first energy at which ε₁ rises through zero with an ε₂ under 2, or under 5 if that zero is sharp. The strongest peak of energy loss can lie far higher. Over 8 eV ε₁ often grazes zero, so the plasmon can be many eV wide, and another zero could have counted. Its energy hasn't been tested against measurement."], "structure": {"cell": {"a": 7.645, "c": 4.766}, "sites": [["La", "3f", 0.3867, 0, 0], ["Rh", "1a", 0, 0, 0], ["In", "2d", "1/3", "2/3", 0.5], ["In", "3g", 0.7676, 0, 0.5]], "relaxed_in": "r²SCAN", "starting_structure": "a calculated one from the Alexandria database"}, "values": {"unscreened_plasma_energy_of_free_electrons_eV": 2.44, "least_unscreened_plasma_energy_over_polarisations_eV": 1.75, "polarisation_of_plasmon_and_onset": "across c", "lowest_plasmon_eV": 12.05, "interband_onset_eV": null, "reflectance_percent": {"450 nm": 53, "550 nm": 52, "633 nm": 55, "650 nm": 56}, "permittivity_at_633_nm": {"ε1": 0.29, "ε2": 23}, "interband_ε2": {"0.5 eV": 31, "0.75 eV": 30, "1 eV": 26, "1.25 eV": 33, "1.5 eV": 27, "2 eV": 22, "3 eV": 14, "5 eV": 8.2}, "colour_CIELAB": {"L*": 78, "a*": 3, "b*": 0, "C*": 3}, "sunlight_absorbed_by_an_opaque_piece_percent": 45, "daylight_through_a_10_nm_film_percent": 23, "width_of_hyperbolic_range_eV": 0.0, "absorption_of_a_small_sphere_in_water_um2_per_um3": {"400 to 700 nm": 14, "700 to 1350 nm": 4.4}, "mean_interband_ε2_from_800_to_2500_nm": 29}, "ground_state": {"method": "r²SCAN", "program": "dft", "energy_above_hull_meV_per_atom": 0, "magnetic_order": "none"}, "notes_on_the_results": {"notes": ["The free electrons' plasma energy is 2.44 eV (2.7 across c and 1.8 along c). The plasmon is given for light polarised across c, where the crystal conducts best. That polarisation's ε₁ first rises through zero at 0.53 eV, but with an ε₂ of 37 that is too damped to count as a plasmon. The lowest zero that is sharp, or has little loss, is the plasmon at 12.05 eV.", "Up to 8 eV, the mean ε₂ of the transitions between bands has a local peak of 33 at 1.3 eV. For light polarised across c, the ε₂ of the transitions between bands is already over 1 at 0.3 eV, the lowest energy that is looked at, so no onset is given. A clear window, in which it stays under 1 just above the plasmon, is looked for only where the plasmon lies under 5 eV.", "At 633 nm, by axis, ε is −0.77 + 27i across c and 2.4 + 17i along c. Depending on the polarisation, it reflects 59% across c and 49% along c, a contrast of 10 points.", "The absorption of a small sphere of it in water has no strong, clear peak between 0.5 and 5 eV, but rises to 64 μm² per μm³ by 5 eV. The sphere's plasmon needs ε₁ near −3.5 and a small ε₂.", "From 1.93 eV to 2.85 eV, ε₁ is negative for one polarisation and positive for another, and that is the widest of several such stretches. But to count as hyperbolic it has to be larger in size than ε₂ in both, and no such range is 0.05 eV wide. Within that stretch it comes nearest at 2.66 eV, where ε is −4.2 + 17i across c and 4.2 + 17i along c."]}, "run_times": {"this_property": ["r²SCAN single point with independent-particle optics (9 atoms, 324 k-points, 167 bands, k·p interpolation between the k-points): 2.4 min on 4 vCPUs (AMD EPYC)."]}}